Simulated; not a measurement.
{"formula": "Sr3Al3TaSi2O14", "space_group": "P321", "property": "relaxed structure and formation energy", "method": {"name": "r²SCAN", "program": "dft", "known_error": "On oxides and halides in our tests, it missed measured formation enthalpies by 0.07 eV per atom and volumes by 1% on average. Its competing phases and elements may have used one too. Put on one zero, their energies agreed within 0.13 meV per atom in nine of ten, but about one magnetic run in fifty ended in another state."}, "notes": ["A learned potential took the relaxation's first steps, and DFT finished it. No distortion of lower symmetry was looked for, except any that an order of spins or orbitals brings, so the crystal may be unstable against one.", "The values with spin–orbit coupling rest on a further run, with no atom moved. All the others leave it out.", "The hull is built from a list of measured and predicted phases of these elements, in the same method. Most of those were relaxed by a learned potential and then loosely by DFT, which in a few left the potential's cell as it was.", "In our tests the cohesive energies of 22 transition metals missed by 0.4 eV per atom on average, and a compound carries its elements' errors in proportion.", "A label such as O1 counts that element's sites, in the structure's order.", "Our list of phases has no other structure of this formula, so none was compared.", "In a wide-gap oxide of Ti, V, Nb, Ta, Mo or W, the gap in r²SCAN is typically 0 to 15% below the measured edge of absorption, by our tests."], "structure": {"cell": {"a": 8.234, "c": 5.006}, "sites": [["Sr", "3e", 0.4263, 0, 0], ["Al", "3f", 0.742, 0, 0.5], ["Ta", "1a", 0, 0, 0], ["Si", "2d", "1/3", "2/3", 0.4711], ["O", "2d", "1/3", "2/3", 0.79], ["O", "6g", 0.1032, 0.2231, 0.7638], ["O", "6g", 0.1651, 0.694, 0.3415]], "relaxed_in": "r²SCAN", "before_relaxation": {"source": "a calculated one from the Materials Cloud three-dimensional crystals database, as copied in the data set Massive Atomic Diversity", "space_group": "P321", "cell": {"a": 8.201, "c": 5.008}, "sites": [["Sr", "3e", 0.4267, 0, 0], ["Al", "3f", 0.7447, 0, 0.5], ["Ta", "1a", 0, 0, 0], ["Si", "2d", "1/3", "2/3", 0.469], ["O", "2d", "1/3", "2/3", 0.7901], ["O", "6g", 0.0985, 0.2233, 0.7632], ["O", "6g", 0.1638, 0.694, 0.3366]]}}, "values": {"formation_energy_eV_per_atom": -3.32, "energy_above_hull_meV_per_atom": 0, "cohesive_energy_eV_per_atom": 6.5, "band_gap_eV": 5.29, "gap_is_direct": false, "least_direct_gap_eV": 5.34, "density_g_per_cm3": 4.55, "volume_Å3_per_atom": 12.78, "magnetic_order": "none", "formation_energy_with_spin_orbit_eV_per_atom": -3.32, "band_gap_with_spin_orbit_eV": 5.23, "least_direct_gap_with_spin_orbit_eV": 5.27, "dimensions_of_bonding": 3, "is_polar": false, "nearest_neighbours_Å": {"Si–O": 1.6, "Al–O": 1.76, "Ta–O": 1.98, "Sr–O": 2.52}, "neighbours": {"Sr": "8 O at 2.52 to 2.91 Å", "Al": "4 O (2 at 1.76 and 2 at 1.78 Å) [AlO₄ tetrahedron, angles 105 to 127°]", "Ta": "6 O at 1.98 Å [TaO₆ octahedron, angles 88 to 95°]", "Si": "4 O (1 at 1.60 and 3 at 1.64 Å) [SiO₄ tetrahedron, angles 105 to 113°]", "O1": "1 Si at 1.60 Å and 3 Sr at 2.67 Å", "O2": "1 Al at 1.76 Å, 1 Ta at 1.98 Å (Al–O–Ta 123°) and 1 Sr at 2.52 Å", "O3": "1 Si at 1.64 Å, 1 Al at 1.78 Å (Si–O–Al 130°) and 2 Sr at 2.58 and 2.91 Å"}, "shortest_distances_of_other_pairs_Å": {"Al–Si": 3.1, "Al–Ta": 3.28, "Sr–Si": 3.4, "Sr–Ta": 3.51, "Sr–Al": 3.61, "Al–Al": 3.68}, "lowest_mixture_of_other_formulas": [{"formula": "SrAl2Si2O8", "space_group": "P2_1/c", "share_of_atoms": 0.565, "formation_energy_eV_per_atom": -3.268, "structure_is_from": "OQMD"}, {"formula": "Sr2AlTaO6", "space_group": "Fm-3m", "share_of_atoms": 0.435, "formation_energy_eV_per_atom": -3.372, "structure_is_from": "the Materials Project"}], "energy_above_that_mixture_meV_per_atom": -7}, "notes_on_the_results": {"notes": ["Through its 8 O, Sr shares edges with 4 Sr, 1 Ta and 2 Si, and corners with 6 Al and 2 Si. Through its 4 O, Al shares corners with 6 Sr, 2 Ta and 2 Si. Through its 6 O, Ta shares edges with 3 Sr, and corners with 6 Al. Through its 4 O, Si shares edges with 3 Sr, and corners with 3 Sr and 3 Al.", "The formation energy is relative to fcc Sr (ferromagnetic in r²SCAN, unlike the real metal; the moments lower that metal by about 8 meV per Sr atom), fcc Al, bcc Ta, diamond Si and O₂ molecules.", "No moments survive from a start with parallel spins.", "The band gap is indirect, from K to Γ. The least direct gap lies at Γ."]}, "run_times": {"relaxation_and_ground_state": ["The learned potential PET-MAD, first guess at the structure, which DFT may not use (23 atoms): 14 s on 4 vCPUs (AMD EPYC).", "r²SCAN single point, 3 runs (23 atoms): from 14 s (36 k-points) to 29 s (180 k-points) on 4 vCPUs (AMD EPYC), summing to 68 s.", "r²SCAN relaxation (23 atoms, 36 k-points, 4 steps): 20 s on 4 vCPUs (AMD EPYC).", "r²SCAN single point with band energies (23 atoms, 36 k-points, bands at 58 k-points): 14 s on 16 vCPUs (AMD EPYC).", "r²SCAN single point with band energies (23 atoms, 36 k-points, bands at 23 k-points): 22 s on 4 vCPUs (AMD EPYC).", "r²SCAN+SOC single point with band energies (23 atoms, 36 k-points, bands at 9 k-points): 23 s on 16 vCPUs (AMD EPYC).", "Together these used 18 vCPU-minutes."]}}